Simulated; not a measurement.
{"formula": "C16H36Ag2N4O5", "space_group": "C2", "property": "orbital make-up of the electronic states", "method": {"name": "r²SCAN+rVV10, with Löwdin's projections of the states", "program": "our DFT code", "known_error": "In our tests on 61 crystals, our DFT code and VASP agreed within 0.05 eV on a centre and 1 point on a share nine times in ten, but another choice of orbitals often changes a share by 10 to 60% of itself, and typically moves a centre by 0.1 eV, or by 0.3 for an early metal's d and 0.7 for a metal's p."}, "notes": ["Our DFT code projects the states on free atoms' orbitals, made orthogonal by Löwdin's method, and our own script averages over energy, so counts and shares are approximate.", "A shell's centre is the mean energy of the middle 80% of its filled states, over all its element's atoms, and its marks are the means around their 10% and 90% points. Its count includes its share of the bonds, so a formally empty shell has one too.", "What a shell has below the lowest energy that is counted, as in the 2s bands of N, O and F, is left out, so its count can be short.", "Energies are from the valence-band top, and states are counted down to −12 eV. A shell may have gaps between its marks, so its centre is a mean and needn't be a level. Weight in a distant band can pull a mark far out, and the centre too.", "The shares of the highest filled and the lowest empty state are means over any states that are degenerate with them. Those within 0.3 eV can differ, since a flatter band nearby can outweigh that state.", "The remaining notes are on the crystal's structure and ground state.", "r²SCAN+rVV10 puts Cu's and Ag's filled d levels too high, so such a compound's gap is typically 0.6 to 1.1 eV too narrow, and can close."], "caution": "Some of these results are doubtful; see the notes after them.", "values": {"filled_shells": {"Ag 4d": {"electrons_per_atom": 9.8, "centre_eV": -2.05, "lower_mark_eV": -3.6, "upper_mark_eV": -0.7}, "C 2p": {"electrons_per_atom": 2.8, "centre_eV": -5.38, "lower_mark_eV": -9.0, "upper_mark_eV": -2.9}, "O 2p": {"electrons_per_atom": 4.8, "centre_eV": -3.68, "lower_mark_eV": -7.8, "upper_mark_eV": -1.0}, "N 2p": {"electrons_per_atom": 4.1, "centre_eV": -5.56, "lower_mark_eV": -8.7, "upper_mark_eV": -1.5}, "H 1s": {"electrons_per_atom": 0.6, "centre_eV": -5.8, "lower_mark_eV": -9.8, "upper_mark_eV": -2.9}}, "shares_within_0.3_eV_of_the_valence_band_top_percent": {"Ag 4d": 43, "O 2p": 21, "N 2p": 18, "C 2p": 4, "H 1s": 2, "the rest": 12}, "shares_within_0.3_eV_of_the_conduction_band_bottom_percent": {"H 1s": 30, "C 2p": 12, "O 2p": 3, "N 2p": 3, "Ag 4d": 2, "the rest": 49}, "shares_of_the_highest_filled_state_percent": {"Ag 4d": 43, "N 2p": 20, "O 2p": 19, "C 2p": 4, "H 1s": 2, "the rest": 13}, "shares_of_the_lowest_empty_state_percent": {"H 1s": 37, "C 2p": 9, "N 2p": 2, "Ag 4d": 1, "O 2p": 1, "the rest": 50}}, "structure": {"cell": {"a": 19.713, "b": 5.146, "c": 13.553, "beta": 128.69}, "sites": [["Ag", "4c", 0.1675, -0.0044, 0.0795], ["C", "4c", 0.0065, 0.5055, 0.272], ["C", "4c", 0.0358, 0.2846, 0.8228], ["C", "4c", 0.1046, 0.0116, 0.5427], ["C", "4c", 0.1433, 0.1462, 0.6682], ["C", "4c", 0.172, 0.9889, 0.5221], ["C", "4c", 0.2087, 0.4789, 0.2439], ["C", "4c", 0.2246, 0.0069, 0.778], ["C", "4c", 0.2479, 0.3439, 0.3687], ["O", "2a", 0, 0.7914, 0], ["O", "4c", 0.0122, 0.1321, 0.1726], ["O", "4c", 0.1179, 0.271, 0.8951], ["N", "4c", 0.1321, 0.3356, 0.1389], ["N", "4c", 0.2369, 0.6447, 0.102], ["H", "4c", -0.0092, 0.6767, 0.7735], ["H", "4c", 0.0034, 0.9075, 0.0603], ["H", "4c", 0.0321, 0.5589, 0.6986], ["H", "4c", 0.0476, 0.1185, 0.465], ["H", "4c", 0.0727, 0.4562, 0.354], ["H", "4c", 0.0817, 0.8169, 0.5426], ["H", "4c", 0.0922, 0.4603, 0.0655], ["H", "4c", 0.0966, 0.1554, 0.6863], ["H", "4c", 0.096, 0.2746, 0.1655], ["H", "4c", 0.1443, 0.8962, 0.4315], ["H", "4c", 0.1605, 0.3477, 0.6655], ["H", "4c", 0.1892, 0.6775, 0.2479], ["H", "4c", 0.1916, 0.185, 0.5175], ["H", "4c", 0.1952, 0.5243, 0.0269], ["H", "4c", 0.1983, 0.331, 0.3811], ["H", "4c", 0.2062, 0.8081, 0.7842], ["H", "4c", 0.214, 0.1913, 0.9014], ["H", "4c", 0.2352, 0.6432, 0.6359]], "relaxed_in": "r²SCAN+rVV10", "starting_structure": "a measured one from the Crystallography Open Database"}, "ground_state": {"method": "r²SCAN+rVV10", "program": "our DFT code", "energy_above_hull_meV_per_atom": 95, "magnetic_order": "none"}, "notes_on_the_results": {"notes": ["The rest of the states lies in shells that aren't named, such as most elements' outer s, or in no orbital, as between the atoms. At the conduction-band bottom it is so large that the named shells are a poor description. Most metals' empty p shells aren't projected on, so their neighbours' counts and shares take in part of that weight."]}, "run_times": {"this_property": ["Our DFT code, r²SCAN+rVV10 single point with density of states (63 atoms, 5×5×5 k-mesh, 12×12×12 k-mesh for the density of states): 7.9 min on 16 vCPUs (AMD EPYC)."]}}